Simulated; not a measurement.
{"formula": "C11H7ClO3", "space_group": "P-1", "property": "refractive index and optical absorption", "method": {"name": "r²SCAN+rVV10 by independent particles, moved to HSE06's gap, without excitons, local fields, phonons or spin–orbit coupling", "program": "dft", "known_error": "In our tests on three crystals of molecules or rare-gas atoms the refractive index was 6 to 9% too high, partly because their relaxed cells are denser than the measured ones."}, "notes": ["Local fields, which are strong in a molecule or a molecular ion, would lower the index most along its bonds, and can halve the birefringence, though they hardly changed a carbonate's.", "The onsets rest on HSE06's gap, which is too narrow in such crystals, and leave out excitons, which lower a real edge and so take back much of that error, or reverse it. In our two tests, that gap lay 0.3 and 0.4 eV above the measured edge of absorption.", "Coordinates of k are in the reciprocal axes of the conventional cell.", "The remaining notes are on the crystal's structure and ground state.", "In a crystal of molecules, the gap in r²SCAN+rVV10 was typically 35 to 45% narrower than by G₀W₀ in our tests."], "structure": {"cell": {"a": 3.8, "b": 10.915, "c": 10.958, "alpha": 97.16, "beta": 88.58, "gamma": 100.26}, "sites": [["C", "2i", 0.0166, 0.1201, 0.2495], ["C", "2i", 0.0099, 0.7549, 0.7617], ["C", "2i", 0.1028, 0.8724, 0.2771], ["C", "2i", 0.0917, 0.1023, 0.8264], ["C", "2i", 0.1252, 0.3374, 0.3308], ["C", "2i", 0.123, 0.9816, 0.839], ["C", "2i", 0.181, 0.0932, 0.3538], ["C", "2i", 0.2299, 0.3377, 0.9161], ["C", "2i", 0.2667, 0.2043, 0.9201], ["C", "2i", 0.2842, 0.3093, 0.4353], ["C", "2i", 0.3134, 0.1868, 0.4471], ["H", "2i", -0.0493, 0.3477, 0.9117], ["H", "2i", 0.1419, 0.7343, 0.8413], ["H", "2i", 0.2647, 0.9637, 0.9179], ["H", "2i", 0.3557, 0.3705, 0.8324], ["H", "2i", 0.3586, 0.3939, 0.9973], ["H", "2i", 0.387, 0.3835, 0.5071], ["H", "2i", 0.4443, 0.1651, 0.5263], ["O", "2i", 0.1785, 0.7732, 0.296], ["O", "2i", 0.2194, 0.9737, 0.3653], ["O", "2i", 0.4502, 0.1767, 0.9995], ["Cl", "2i", 0.0942, 0.4921, 0.3185]], "relaxed_in": "r²SCAN+rVV10", "starting_structure": "a measured one from the Crystallography Open Database"}, "values": {"refractive_index_at_long_wavelengths": 1.89, "electronic_permittivity": 3.56, "refractive_index_at_589_nm": 1.99, "refractive_index_at_589_nm_by_polarisation": {"at 34° from a": 1.54, "at 35° from c": 1.98, "at 24° from b": 2.37}, "birefringence_at_long_wavelengths": 0.656, "birefringence_at_589_nm": 0.829, "abbe_number": 8.9, "onset_of_direct_absorption_at_1_per_μm_eV": 3.14, "onset_above_band_gap_eV": 0.01, "onset_of_direct_absorption_at_10_per_μm_eV": 3.17, "direct_absorption_at_589_nm_per_μm": 0, "efficiency_of_an_ideal_solar_cell_0.5_μm_thick_by_direct_absorption_percent": 3.2}, "ground_state": {"method": "r²SCAN+rVV10", "program": "dft", "energy_above_hull_meV_per_atom": 261, "magnetic_order": "none"}, "notes_on_the_results": {"notes": ["Every transition is moved up by 0.71 eV, which makes the least direct gap 3.14 eV, as in HSE06. That is also its band gap, to within 0.02 eV.", "The transition across r²SCAN+rVV10's least direct gap, at the zone-boundary point k = (0, 0, 0.5), is weak: its Kane energy 2|p|²/m is 0.51 eV, as a mean over polarisations. The first transition at that point whose mean Kane energy is 1 eV or more lies 1.04 eV higher. But absorption is strong just above that gap, so the transition across the least direct gap doesn't describe the edge.", "Some polarisation reaches 1 per μm at 3.14 eV, and at 3.31 eV all of them do, a spread of 0.17 eV. The first polarisation lies at 45° from c and the last at 43° from c, 86° apart.", "Up to 10 eV, the mean ε₂, smoothed by 0.1 eV, has peaks of 3.3 at 3.6 eV, 3.5 at 4.1 eV, 3.7 at 5.4 eV and 1.1 at 8.8 eV.", "Sunlight (AM1.5G) offers 1.2 mA/cm² above the band gap of 3.13 eV, of which a film 500 nm thick on a mirror, with no reflection at its front, absorbs 1.2. With only the radiative loss of a perfect absorber with that gap, a film's efficiency would be 3.2%.", "The remaining notes are on the crystal's structure and ground state.", "Its volume ends 7% smaller than in the measured structure from which it began. The calculation leaves out thermal and zero-point expansion."]}, "run_times": {"this_property": ["HSE06 single point with band energies (44 atoms, 24 k-points, bands at 4 k-points): 29 s on 32 vCPUs (Intel Xeon).", "r²SCAN+rVV10 single point with independent-particle optics (44 atoms, 48 k-points, 183 bands, k·p interpolation between the k-points): 26 s on 16 vCPUs (AMD EPYC).", "r²SCAN+rVV10 single point with independent-particle optics (44 atoms, 48 k-points, 1 k-point for the optics, 58 empty bands): 23 s on 16 vCPUs (AMD EPYC).", "Together these used 29 vCPU-minutes."]}}